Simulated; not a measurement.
{"series": "Ions by the loss of OH from Ge(OH)2X, in the gas", "what_changes": "the ligand X", "about": "These values are gathered from the members' own records, and the series may have further members that aren't given here. A pair of members is compared in the methods that have both. The methods disagree on it if two put it in opposite orders, each by more than any stated margin, and it's otherwise too close to tell if one is within that margin. Signs are counted likewise. A percentage is null where the mean size is within the margin. Agreement between methods doesn't show that they're right.", "quantities": [{"quantity": "the threshold at 0 K of dissociative attachment, with the electron on what is lost, in eV", "methods_and_checks": ["A threshold is the least energy that an electron has to bring for the parts at rest, with no barrier or resonance calculated, and a negative one means that the step gives out energy. Single points in PySCF, in a triple-zeta basis with diffuse functions (quadruple zeta for CCSD(T)), on ωB97X-D3(BJ) structures, with a shared spin–orbit shift and, unless the value is vertical, zero-point energy. A member may never have been made. Each ion has the lowest form that any start reached. Other isomers weren't searched for, and may lie lower. Thresholds of attachment aren't checked against measurements."], "members": [{"member": "e⁻ + GeH(OH)2 → GeH(OH) + OH⁻ (X = H)", "ωB97M-V": 0.97, "PBE0-D3(BJ)": 1.18, "r²SCAN-D4": 1.25, "B2GP-PLYP-D3(BJ)": 1.03, "CCSD(T)": 0.96}, {"member": "e⁻ + GeMe(OH)2 → GeMe(OH) + OH⁻ (X = Me)", "ωB97M-V": 0.96, "PBE0-D3(BJ)": 1.17, "r²SCAN-D4": 1.23, "B2GP-PLYP-D3(BJ)": 1.02, "CCSD(T)": 0.97}, {"member": "e⁻ + GeF(OH)2 → GeF(OH) + OH⁻ (X = F)", "ωB97M-V": 0.18, "PBE0-D3(BJ)": 0.41, "r²SCAN-D4": 0.48, "B2GP-PLYP-D3(BJ)": 0.24, "CCSD(T)": 0.21}, {"member": "e⁻ + GeCl(OH)2 → GeCl(OH) + OH⁻ (X = Cl)", "ωB97M-V": 0.3, "PBE0-D3(BJ)": 0.51, "r²SCAN-D4": 0.59, "B2GP-PLYP-D3(BJ)": 0.35, "CCSD(T)": 0.32}, {"member": "e⁻ + Ge(OH)3 → Ge(OH)2 + OH⁻ (X = OH, hydroxo)", "ωB97M-V": 0.29, "PBE0-D3(BJ)": 0.5, "r²SCAN-D4": 0.56, "B2GP-PLYP-D3(BJ)": 0.33, "CCSD(T)": 0.3}], "agreement": {"margin": 0.05, "all methods": {"on_each_member's_sign": {"agree": 5, "disagree": 0}, "on_each_pair's_order": {"agree": 8, "disagree": 0, "too_close_to_tell": 2}}, "PBE0-D3(BJ) against ωB97M-V": {"on_each_member's_sign": {"agree": 5, "disagree": 0}, "on_each_pair's_order": {"agree": 8, "disagree": 0, "too_close_to_tell": 2}, "mean_difference": 0.214, "mean_absolute_difference_as_percent_of_the_mean_size": 39.6, "mean_absolute_difference_in_changes_between_members_as_percent_of_their_mean_size": 1.8}, "r²SCAN-D4 against ωB97M-V": {"on_each_member's_sign": {"agree": 5, "disagree": 0}, "on_each_pair's_order": {"agree": 8, "disagree": 0, "too_close_to_tell": 2}, "mean_difference": 0.282, "mean_absolute_difference_as_percent_of_the_mean_size": 52.2, "mean_absolute_difference_in_changes_between_members_as_percent_of_their_mean_size": 3.6}, "B2GP-PLYP-D3(BJ) against ωB97M-V": {"on_each_member's_sign": {"agree": 5, "disagree": 0}, "on_each_pair's_order": {"agree": 8, "disagree": 0, "too_close_to_tell": 2}, "mean_difference": 0.054, "mean_absolute_difference_as_percent_of_the_mean_size": 10.0, "mean_absolute_difference_in_changes_between_members_as_percent_of_their_mean_size": 2.2}, "CCSD(T) against ωB97M-V": {"on_each_member's_sign": {"agree": 5, "disagree": 0}, "on_each_pair's_order": {"agree": 8, "disagree": 0, "too_close_to_tell": 2}, "mean_difference": 0.012, "mean_absolute_difference_as_percent_of_the_mean_size": 3.0, "mean_absolute_difference_in_changes_between_members_as_percent_of_their_mean_size": 4.0}}}, {"quantity": "the threshold at 0 K of dissociative ionisation, in eV", "methods_and_checks": ["A threshold is the least energy that an electron has to bring for the parts at rest, with no barrier or resonance calculated, and a negative one means that the step gives out energy. Single points in PySCF, in a triple-zeta basis with diffuse functions (quadruple zeta for CCSD(T)), on ωB97X-D3(BJ) structures, with a shared spin–orbit shift and, unless the value is vertical, zero-point energy. A member may never have been made. Each ion has the lowest form that any start reached. Other isomers weren't searched for, and may lie lower. The check that follows covers only the members that are marked as within it. On 16 measured thresholds of dissociative ionisation (of halomethanes, three hydrides and three carbonyls), ωB97M-V is off by a mean of 0.25 eV (2.1%), which passes the limit of 3% that was set beforehand, as do its trends."], "members": [{"member": "e⁻ + GeH(OH)2 → GeH(OH)⁺ + OH + 2 e⁻ (X = H)", "ωB97M-V": 11.69, "PBE0-D3(BJ)": 11.69, "r²SCAN-D4": 11.76, "B2GP-PLYP-D3(BJ)": 11.73, "CCSD(T)": 11.85}, {"member": "e⁻ + GeMe(OH)2 → GeMe(OH)⁺ + OH + 2 e⁻ (X = Me)", "ωB97M-V": 11.11, "PBE0-D3(BJ)": 11.08, "r²SCAN-D4": 11.14, "B2GP-PLYP-D3(BJ)": 11.16, "CCSD(T)": 11.28}, {"member": "e⁻ + GeF(OH)2 → GeF(OH)⁺ + OH + 2 e⁻ (X = F)", "ωB97M-V": 12.47, "PBE0-D3(BJ)": 12.45, "r²SCAN-D4": 12.49, "B2GP-PLYP-D3(BJ)": 12.54, "CCSD(T)": 12.63}, {"member": "e⁻ + GeCl(OH)2 → GeCl(OH)⁺ + OH + 2 e⁻ (X = Cl)", "ωB97M-V": 12.01, "PBE0-D3(BJ)": 11.97, "r²SCAN-D4": 12.03, "B2GP-PLYP-D3(BJ)": 12.04, "CCSD(T)": 12.14}, {"member": "e⁻ + Ge(OH)3 → Ge(OH)2⁺ + OH + 2 e⁻ (X = OH, hydroxo)", "ωB97M-V": 11.71, "PBE0-D3(BJ)": 11.66, "r²SCAN-D4": 11.69, "B2GP-PLYP-D3(BJ)": 11.75, "CCSD(T)": 11.86}], "agreement": {"margin": 0.05, "all methods": {"on_each_member's_sign": {"agree": 5, "disagree": 0}, "on_each_pair's_order": {"agree": 9, "disagree": 0, "too_close_to_tell": 1}}, "PBE0-D3(BJ) against ωB97M-V": {"on_each_member's_sign": {"agree": 5, "disagree": 0}, "on_each_pair's_order": {"agree": 9, "disagree": 0, "too_close_to_tell": 1}, "mean_difference": -0.028, "mean_absolute_difference_as_percent_of_the_mean_size": 0.2, "mean_absolute_difference_in_changes_between_members_as_percent_of_their_mean_size": 3.9}, "r²SCAN-D4 against ωB97M-V": {"on_each_member's_sign": {"agree": 5, "disagree": 0}, "on_each_pair's_order": {"agree": 9, "disagree": 0, "too_close_to_tell": 1}, "mean_difference": 0.024, "mean_absolute_difference_as_percent_of_the_mean_size": 0.3, "mean_absolute_difference_in_changes_between_members_as_percent_of_their_mean_size": 6.3}, "B2GP-PLYP-D3(BJ) against ωB97M-V": {"on_each_member's_sign": {"agree": 5, "disagree": 0}, "on_each_pair's_order": {"agree": 9, "disagree": 0, "too_close_to_tell": 1}, "mean_difference": 0.046, "mean_absolute_difference_as_percent_of_the_mean_size": 0.4, "mean_absolute_difference_in_changes_between_members_as_percent_of_their_mean_size": 3.0}, "CCSD(T) against ωB97M-V": {"on_each_member's_sign": {"agree": 5, "disagree": 0}, "on_each_pair's_order": {"agree": 9, "disagree": 0, "too_close_to_tell": 1}, "mean_difference": 0.154, "mean_absolute_difference_as_percent_of_the_mean_size": 1.3, "mean_absolute_difference_in_changes_between_members_as_percent_of_their_mean_size": 3.0}}}, {"quantity": "the threshold at 0 K of dissociative attachment, with the electron on what remains, in eV", "methods_and_checks": ["A threshold is the least energy that an electron has to bring for the parts at rest, with no barrier or resonance calculated, and a negative one means that the step gives out energy. Single points in PySCF, in a triple-zeta basis with diffuse functions (quadruple zeta for CCSD(T)), on ωB97X-D3(BJ) structures, with a shared spin–orbit shift and, unless the value is vertical, zero-point energy. A member may never have been made. Each ion has the lowest form that any start reached. Other isomers weren't searched for, and may lie lower. Thresholds of attachment aren't checked against measurements."], "members": [{"member": "e⁻ + GeH(OH)2 → GeH(OH)⁻ + OH (X = H)", "ωB97M-V": 2.16, "PBE0-D3(BJ)": 2.12, "r²SCAN-D4": 2.15, "B2GP-PLYP-D3(BJ)": 2.25, "CCSD(T)": 2.2}, {"member": "e⁻ + GeMe(OH)2 → GeMe(OH)⁻ + OH (X = Me)", "ωB97M-V": 2.44, "PBE0-D3(BJ)": 2.4, "r²SCAN-D4": 2.42, "B2GP-PLYP-D3(BJ)": 2.5, "CCSD(T)": 2.47}, {"member": "e⁻ + GeF(OH)2 → GeF(OH)⁻ + OH (X = F)", "ωB97M-V": 1.53, "PBE0-D3(BJ)": 1.53, "r²SCAN-D4": 1.59, "B2GP-PLYP-D3(BJ)": 1.62, "CCSD(T)": 1.63}, {"member": "e⁻ + GeCl(OH)2 → GeCl(OH)⁻ + OH (X = Cl)", "ωB97M-V": 1.26, "PBE0-D3(BJ)": 1.27, "r²SCAN-D4": 1.34, "B2GP-PLYP-D3(BJ)": 1.34, "CCSD(T)": 1.34}, {"member": "e⁻ + Ge(OH)3 → Ge(OH)2⁻ + OH (X = OH, hydroxo)", "ωB97M-V": 1.95, "PBE0-D3(BJ)": 1.94, "r²SCAN-D4": 1.99, "B2GP-PLYP-D3(BJ)": 2.03, "CCSD(T)": 2.03}], "agreement": {"margin": 0.05, "all methods": {"on_each_member's_sign": {"agree": 5, "disagree": 0}, "on_each_pair's_order": {"agree": 10, "disagree": 0}}, "PBE0-D3(BJ) against ωB97M-V": {"on_each_member's_sign": {"agree": 5, "disagree": 0}, "on_each_pair's_order": {"agree": 10, "disagree": 0}, "mean_difference": -0.016, "mean_absolute_difference_as_percent_of_the_mean_size": 1.1, "mean_absolute_difference_in_changes_between_members_as_percent_of_their_mean_size": 4.7}, "r²SCAN-D4 against ωB97M-V": {"on_each_member's_sign": {"agree": 5, "disagree": 0}, "on_each_pair's_order": {"agree": 10, "disagree": 0}, "mean_difference": 0.03, "mean_absolute_difference_as_percent_of_the_mean_size": 2.2, "mean_absolute_difference_in_changes_between_members_as_percent_of_their_mean_size": 9.0}, "B2GP-PLYP-D3(BJ) against ωB97M-V": {"on_each_member's_sign": {"agree": 5, "disagree": 0}, "on_each_pair's_order": {"agree": 10, "disagree": 0}, "mean_difference": 0.08, "mean_absolute_difference_as_percent_of_the_mean_size": 4.3, "mean_absolute_difference_in_changes_between_members_as_percent_of_their_mean_size": 2.3}, "CCSD(T) against ωB97M-V": {"on_each_member's_sign": {"agree": 5, "disagree": 0}, "on_each_pair's_order": {"agree": 10, "disagree": 0}, "mean_difference": 0.066, "mean_absolute_difference_as_percent_of_the_mean_size": 3.5, "mean_absolute_difference_in_changes_between_members_as_percent_of_their_mean_size": 6.0}}}]}